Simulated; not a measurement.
{"material": "Ti3Rh5", "space_group": "Pbam (55)", "method": "Plane-wave PAW DFT in our DFT code, on a perfect, fully ordered crystal, which may really be disordered, or stable only at another pressure or temperature. The main method, r²SCAN, relaxed it at 0 K within its space group, and searched its primitive cell for a lower electronic or magnetic state. Its Fermi surface is in r²SCAN, PBEsol, LAK (the meta-GGA of Lebeda, Aschebrock and Kümmel), HSE06 and r²SCAN with spin–orbit coupling, all from that structure and any moments, with no further search. Spin–orbit coupling is left out unless it's named. The interpolated bands were cut into sheets at a row of energies, for a thermal mean at 295 K, and Chambers's formula was summed over the electrons' semiclassical orbits on them, without magnetic breakdown. Except in any section on phonons, the scattering isn't calculated. Every state is assumed to have either the same mean free path λ or the same relaxation time, whose size then cancels from the weak-field Hall coefficient. In r²SCAN, PBEsol, LAK, HSE06 and r²SCAN with spin–orbit coupling the sheets are the program's coarser ones, since the run with the usual ones failed. The Hall tensors for assumed scattering in r²SCAN, PBEsol, LAK, HSE06 and r²SCAN with spin–orbit coupling, at 295 K, and any bands' parts of them, come instead from further runs, in which our own code summed the weak-field limit of Chambers's formula over the sheets' triangles, with no orbits. Those sheets were cut at the usual accuracy, though in r²SCAN, PBEsol, LAK, HSE06 and r²SCAN with spin–orbit coupling without the program's optional refinement.", "definitions": "The Hall tensor R is that of E = (R B) × J, and is negative for electrons. Its mean is a third of its trace. The Hall density is 1/|eR|, from that mean, and counts the carriers only for a single round pocket. ρλ is the resistivity times an equal path, and its mean is that of the mean conductivity. The Hall mobility is the size of the mean R over the mean resistivity, so in an anisotropic metal it mixes directions. It's left out where the anisotropy is extreme, or puts it above the mobility for every choice of axes. The ballistic conductance is per area of the named plane. x lies along a, y in the plane of a and b, and z at right angles to both.", "tests": "Our tests, as shares of a Hall tensor's largest component (or of 0.5e-10 m³/C, if that is more), for assumed scattering: in the main method, finer meshes and sheets moved about 4,000 metals' tensors at 0 K by a median 0.3%, about one in 100 by over 10%, and the worst by 56%. Our own sum over the triangles stands in for the orbits where the usual sheets failed, where ρλ differs over tenfold between directions, or where the tensors at 0 and 295 K lie very far apart. In PBEsol, VASP with BoltzTraP2 repeated 131 cells of up to 8 atoms within a median 2.5% for equal paths and 5% for equal times, though a tenth were over about 20% off, and the worst 73%. The finer settings moved the mean transverse magnetoresistance at 100 T nm by a median 0.3% of itself and up to 20%, where it's over 0.001%. HSE06's k-mesh is twice as coarse as the others', and neither it nor the phonons' meshes were tested.", "lab_check": "Our Hall coefficients missed their lab check, which was fixed beforehand for equal paths. In 15 nonmagnetic compounds at room temperature, two of them silicides and none an aluminide, the main method's differed from the measured ones by a median 59%, with one sign wrong, and 5 of 14 elements' signs were wrong too. For equal times the compounds' differed by 57%, with no sign wrong. With the phonons' own scattering they differed by 39%, with no sign wrong, in the 14 that gave a value. Most of the measurements are of films or were read off figures, and three doubtful ones were left out. Other studies of three of our worst misses, which we looked for only afterwards, differ from those used by up to tenfold and lie nearer to ours, so these figures may overstate our errors up to twofold.", "series": ["The Rh–Ti system: Hall coefficients", "Crystals in Pbam with 2+4+4 Rh and 2+4 X in the primitive cell: Hall coefficients"], "doubts": ["Some of these results are doubtful; see the notes after them."], "with_the_phonons'_scattering": "Its phonons weren't calculated, so its stability is unchecked too.", "Hall_coefficient_at_295_K_for_assumed_scattering_1e-10_m3_C": {"r²SCAN": {"equal_mean_free_paths": {"field along a": 4.36, "field along b": 0.944, "field along c": 4.91, "mean": 3.4}, "equal_relaxation_times": {"field along a": 4.85, "field along b": 2.61, "field along c": 6.38, "mean": 4.61}}, "PBEsol": {"equal_mean_free_paths": {"field along a": 4.34, "field along b": 0.613, "field along c": 4.64, "mean": 3.2}, "equal_relaxation_times": {"field along a": 4.89, "field along b": 2.8, "field along c": 6.17, "mean": 4.62}}, "LAK": {"equal_mean_free_paths": {"field along a": 4.1, "field along b": 1.55, "field along c": 5.51, "mean": 3.72}, "equal_relaxation_times": {"field along a": 4.71, "field along b": 1.86, "field along c": 6.72, "mean": 4.43}}, "HSE06": {"equal_mean_free_paths": {"field along a": 4.48, "field along b": 3.36, "field along c": 6.14, "mean": 4.66}, "equal_relaxation_times": {"field along a": 4.56, "field along b": 1.95, "field along c": 6.99, "mean": 4.5}}, "r²SCAN with spin–orbit coupling": {"equal_mean_free_paths": {"field along a": 4.98, "field along b": 0.172, "field along c": 4.57, "mean": 3.24}, "equal_relaxation_times": {"field along a": 5.53, "field along b": 2.7, "field along c": 6.14, "mean": 4.79}}}, "its_mean_for_equal_paths": {"sign": "All 5 methods with a value have it positive, though they share that assumption.", "range_across_methods_1e-10_m3_C": 1.46, "as_percent_of_their_mean_size": 40.0}, "from_that_mean": {"r²SCAN": {"sign": "as of holes", "Hall_density_1e22_per_cm3": 1.83, "Hall_density_per_atom": 0.263, "Hall_mobility_for_each_nm_of_path_cm2_V_s": 1.85}, "PBEsol": {"sign": "as of holes", "Hall_density_1e22_per_cm3": 1.95, "Hall_density_per_atom": 0.28, "Hall_mobility_for_each_nm_of_path_cm2_V_s": 1.75}, "LAK": {"sign": "as of holes", "Hall_density_1e22_per_cm3": 1.68, "Hall_density_per_atom": 0.241, "Hall_mobility_for_each_nm_of_path_cm2_V_s": 2.0}, "HSE06": {"sign": "as of holes", "Hall_density_1e22_per_cm3": 1.34, "Hall_density_per_atom": 0.192, "Hall_mobility_for_each_nm_of_path_cm2_V_s": 2.44}, "r²SCAN with spin–orbit coupling": {"sign": "as of holes", "Hall_density_1e22_per_cm3": 1.93, "Hall_density_per_atom": 0.276, "Hall_mobility_for_each_nm_of_path_cm2_V_s": 1.71}}, "by_band_in_r²SCAN_for_equal_paths": {"about": "The bands near the Fermi level, upwards in energy, but for those with next to no part. Two that a screw axis sticks together on a face of the zone count as one.", "bands": [{"percent_of_the_conductivity": 11.6, "part_of_the_mean_Hall_coefficient_1e-10_m3_C": 1.94}, {"percent_of_the_conductivity": 88.3, "part_of_the_mean_Hall_coefficient_1e-10_m3_C": 1.51}, {"percent_of_the_conductivity": 0.1, "part_of_the_mean_Hall_coefficient_1e-10_m3_C": -0.047}]}, "magnetoresistance": {"about": "The rise of the resistivity in a field, in % and to no finer than 0.001, for equal paths. It depends only on the field times the path. A mean is over fields and currents along x, y and z. These values have no lab check.", "transverse_mean": {"r²SCAN": {"100 T nm": 2.1, "1000 T nm": 42.0}, "PBEsol": {"100 T nm": 2.2, "1000 T nm": 43.0}, "LAK": {"100 T nm": 2.1, "1000 T nm": 43.0}, "HSE06": {"100 T nm": 2.1, "1000 T nm": 43.0}, "r²SCAN with spin–orbit coupling": {"100 T nm": 2.4, "1000 T nm": 50.0}}, "longitudinal_mean": {"r²SCAN": {"100 T nm": 0.83, "1000 T nm": 16.0}, "PBEsol": {"100 T nm": 0.84, "1000 T nm": 16.0}, "LAK": {"100 T nm": 0.88, "1000 T nm": 16.0}, "HSE06": {"100 T nm": 0.89, "1000 T nm": 15.0}, "r²SCAN with spin–orbit coupling": {"100 T nm": 0.73, "1000 T nm": 13.0}}, "in_r²SCAN_at_100_T_nm": {"field along x": {"current along x": 0.99, "current along y": 2.5, "current along z": 2.2}, "field along y": {"current along x": 1.7, "current along y": 0.81, "current along z": 2.8}, "field along z": {"current along x": 1.4, "current along y": 2.0, "current along z": 0.7}}}, "Fermi_surface": {"r²SCAN": {"rho_lambda_1e-16_ohm_m2": {"along a": 22.7, "along b": 15.4, "along c": 18.5, "mean": 18.4}, "mean_speed_1e5_m_s": 3.62, "ballistic_conductance_1e15_S_m2": {"(001)": 0.414, "(100)": 0.364, "(010)": 0.449, "(110)": 0.382, "(101)": 0.383, "(011)": 0.414, "(111)": 0.391}}, "PBEsol": {"rho_lambda_1e-16_ohm_m2": {"along a": 22.5, "along b": 15.3, "along c": 18.3, "mean": 18.3}, "mean_speed_1e5_m_s": 3.45, "ballistic_conductance_1e15_S_m2": {"(001)": 0.418, "(100)": 0.367, "(010)": 0.45, "(110)": 0.384, "(101)": 0.387, "(011)": 0.417, "(111)": 0.395}}, "LAK": {"rho_lambda_1e-16_ohm_m2": {"along a": 23.5, "along b": 15.6, "along c": 18.5, "mean": 18.6}, "mean_speed_1e5_m_s": 3.61, "ballistic_conductance_1e15_S_m2": {"(001)": 0.411, "(100)": 0.354, "(010)": 0.442, "(110)": 0.372, "(101)": 0.379, "(011)": 0.412, "(111)": 0.387}}, "HSE06": {"rho_lambda_1e-16_ohm_m2": {"along a": 24.8, "along b": 16.0, "along c": 18.4, "mean": 19.1}, "mean_speed_1e5_m_s": 4.5, "ballistic_conductance_1e15_S_m2": {"(001)": 0.405, "(100)": 0.339, "(010)": 0.431, "(110)": 0.359, "(101)": 0.375, "(011)": 0.408, "(111)": 0.38}}, "r²SCAN with spin–orbit coupling": {"rho_lambda_1e-16_ohm_m2": {"along a": 23.2, "along b": 16.1, "along c": 18.8, "mean": 18.9}, "mean_speed_1e5_m_s": 3.53, "ballistic_conductance_1e15_S_m2": {"(001)": 0.406, "(100)": 0.353, "(010)": 0.429, "(110)": 0.373, "(101)": 0.375, "(011)": 0.404, "(111)": 0.381}}}, "at_0_K": {"Hall_coefficient_1e-10_m3_C": {"r²SCAN": {"equal_mean_free_paths": {"field along a": 4.59, "field along b": 0.637, "field along c": 5.13, "mean": 3.45}, "equal_relaxation_times": {"field along a": 4.41, "field along b": 2.49, "field along c": 6.61, "mean": 4.5}}}, "largest_change_of_a_component_with_finer_meshes_and_sheets_in_r²SCAN": {"equal_mean_free_paths": {"1e-10_m3_C": 0.019, "percent_of_the_largest_component": 0.4}, "equal_relaxation_times": {"1e-10_m3_C": 0.015, "percent_of_the_largest_component": 0.2}}}, "copper_calculated_likewise": {"Hall_coefficient_at_295_K_1e-10_m3_C": {"with_the_phonons'_scattering": {"r²SCAN": -0.399, "PBEsol": -0.389, "RPBE": -0.477}, "equal_mean_free_paths": {"r²SCAN": -0.357, "PBEsol": -0.358, "LAK": -0.35, "HSE06": -0.375}, "equal_relaxation_times": {"r²SCAN": -0.452, "PBEsol": -0.453, "LAK": -0.444, "HSE06": -0.472}}, "transverse_magnetoresistance_at_100_T_nm_percent": {"r²SCAN": 0.027, "PBEsol": 0.027, "LAK": 0.027, "HSE06": 0.028}}, "structure_in_r²SCAN": {"conventional_cell": {"lengths_A": [5.3684, 10.4082, 4.11], "angles_deg": [90.0, 90.0, 90.0]}, "primitive_vectors_A": [[5.3684, 0.0, 0.0], [0.0, 10.4082, 0.0], [0.0, 0.0, 4.11]], "fractional_sites": [["Ti", 0.0, 0.0, 0.0], ["Ti", 0.5, 0.5, 0.0], ["Ti", 0.1588, 0.3563, 0.5], ["Ti", 0.8412, 0.6437, 0.5], ["Ti", 0.3412, 0.8563, 0.5], ["Ti", 0.6588, 0.1437, 0.5], ["Rh", 0.0, 0.5, 0.0], ["Rh", 0.5, 0.0, 0.0], ["Rh", 0.1086, 0.7653, 0.0], ["Rh", 0.8914, 0.2347, 0.0], ["Rh", 0.3914, 0.2653, 0.0], ["Rh", 0.6086, 0.7347, 0.0], ["Rh", 0.1856, 0.107, 0.5], ["Rh", 0.8144, 0.893, 0.5], ["Rh", 0.3144, 0.607, 0.5], ["Rh", 0.6856, 0.393, 0.5]]}, "notes_on_the_results": {"doubts": ["In HSE06 the program warned of a possible lower state, with a gap or unpaired spins, though true metals can get that warning too. None was searched for."]}, "run_times": ["r²SCAN relaxation of the crystal, with a search for lower electronic states, in our DFT code (16 atoms): 393 s on 32 vCPUs (Intel Xeon).", "r²SCAN Fermi sheets at 295 K, with their orbits in a magnetic field, in our DFT code, in which at least one calculation stopped for want of memory: 325 s on 16 vCPUs (Intel Xeon).", "r²SCAN Fermi sheets at 295 K, with their orbits in a magnetic field, in our DFT code (16 atoms): 170 s on 16 vCPUs (Intel Xeon).", "r²SCAN Fermi sheets at 0 K, with their orbits in a magnetic field, in our DFT code, 2 runs (16 atoms): 50 to 205 s each on 16 vCPUs (AMD EPYC, Intel Xeon).", "PBEsol Fermi sheets at 295 K, with their orbits in a magnetic field, in our DFT code, in which at least one calculation stopped for want of memory: 198 s on 16 vCPUs (AMD EPYC).", "PBEsol Fermi sheets at 295 K, with their orbits in a magnetic field, in our DFT code (16 atoms): 212 s on 16 vCPUs (Intel Xeon).", "LAK Fermi sheets at 295 K, with their orbits in a magnetic field, in our DFT code, in which at least one calculation stopped for want of memory: 469 s on 16 vCPUs (Intel Xeon).", "LAK Fermi sheets at 295 K, with their orbits in a magnetic field, in our DFT code (16 atoms): 53 s on 16 vCPUs (AMD EPYC 9R45).", "HSE06 Fermi sheets at 295 K, with their orbits in a magnetic field, in our DFT code, in which at least one calculation stopped for want of memory: 867 s on 16 vCPUs (AMD EPYC 9755).", "HSE06 Fermi sheets at 295 K, with their orbits in a magnetic field, in our DFT code (16 atoms): 209 s on 16 vCPUs (AMD EPYC 9755).", "r²SCAN with spin–orbit coupling Fermi sheets at 295 K, with their orbits in a magnetic field, in our DFT code, in which at least one calculation stopped for want of memory: 1,142 s on 16 vCPUs (AMD EPYC 9755).", "r²SCAN with spin–orbit coupling Fermi sheets at 295 K, with their orbits in a magnetic field, in our DFT code (16 atoms): 422 s on 16 vCPUs (Intel Xeon).", "r²SCAN Fermi sheets at 295 K, for the sum over their triangles, in our DFT code (16 atoms): 64 s on 16 vCPUs (AMD EPYC).", "PBEsol Fermi sheets at 295 K, for the sum over their triangles, in our DFT code (16 atoms): 212 s on 16 vCPUs (Intel Xeon).", "LAK Fermi sheets at 295 K, for the sum over their triangles, in our DFT code (16 atoms): 111 s on 16 vCPUs (Intel Xeon).", "HSE06 Fermi sheets at 295 K, for the sum over their triangles, in our DFT code (16 atoms): 453 s on 16 vCPUs (Intel Xeon).", "r²SCAN with spin–orbit coupling Fermi sheets at 295 K, for the sum over their triangles, in our DFT code (16 atoms): 276 s on 16 vCPUs (AMD EPYC)."]}